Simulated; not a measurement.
{"formula": "BiOCl", "space_group": "P4/nmm", "property": "the optical frequencies, with the atoms that move in each", "method": {"name": "lattice dynamics at Γ, starting from the crystal as relaxed in r²SCAN+D4", "program": "our DFT code", "run_in": "r²SCAN+D4", "as_run": ["Our DFT code calculated the vibrations at Γ from displacements in r²SCAN+D4, for the relaxed crystal."], "in_general": "The harmonic frequencies at the zone centre of the primitive cell are calculated in the ground state's own method and magnetic order, for a metal or an insulator. They leave out the longitudinal shift, anharmonicity and the rest of the zone, so they can't show that a crystal is stable. Against 15 or more crystals' measurements, r²SCAN's and HSE06's highest frequency was typically 2 or 3% off, more if soft. Our DFT code gives the force constants, or VASP the forces on displaced atoms, from which our own scripts take them. The scripts impose the crystal's symmetry and the acoustic sum rule, and find the modes."}, "notes": ["Our DFT code calculated the vibrations at Γ from displacements in r²SCAN+D4, for the relaxed crystal."], "structure": {"origin_choice": 2, "cell": {"a": 3.888, "c": 7.43}, "sites": [["Bi", "2c", 0.25, 0.25, 0.1688], ["O", "2a", 0.75, 0.25, 0], ["Cl", "2c", 0.25, 0.25, 0.6507]], "relaxed_in": "r²SCAN+D4", "starting_structure": "a measured one from the Crystallography Open Database"}, "values": {"lowest_optical_vibration_at_Γ_in_cm⁻¹": 68, "highest_vibration_at_Γ_without_the_longitudinal_shift_in_cm⁻¹": 487}, "notes_on_the_results": {"notes": ["Optical vibrations at Γ in cm⁻¹, each with the element that has the largest share of its kinetic energy: 68 (×2, 100% Bi), 83 (×2, 79% Cl), 134 (84% Cl), 146 (×2, 100% Cl), 148 (76% Bi), 201 (76% Cl), 288 (×2, 90% O), 402 (100% O), 451 (×2, 100% O), 487 (94% O). In a polar crystal these are the transverse frequencies.", "Each element's frequency in cm⁻¹, if one of its atoms moved in every primitive cell, all in step, with the other atoms held, as a root mean square over sites and directions: Bi 95, O 396 and Cl 143. That leaves out the forces between an atom and its own copies, the nearest 3.9 Å away, so an atom that moved alone could be far faster. The root mean square of all the frequencies at Γ, with the three acoustic ones as zero, is 249 cm⁻¹."]}, "run_times": {"this_calculation": ["Our DFT code, r²SCAN+D4 finite-difference Γ-point phonons with their ground state (6 atoms, 72 k-points): 37 s on 4 vCPUs (Intel Xeon)."]}}